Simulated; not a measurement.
{"formula": "Mn3Pt4Au", "space_group": "Pmmm", "property": "relaxed structure and formation energy", "method": {"name": "r²SCAN", "program": "our DFT code", "known_error": "On magnetic metals in our tests, it missed measured formation enthalpies by 0.08 eV per atom and volumes by 2% on average. Its competing phases and elements may have used any of our builds. Put on one zero, their energies agreed within 0.13 meV per atom in nine of ten, but about one magnetic run in fifty ended in another state."}, "notes": ["A learned potential took the relaxation's first steps, and DFT finished it. No distortion of lower symmetry was looked for, except any that an order of spins or orbitals brings, so the crystal may be unstable against one.", "The values with spin–orbit coupling rest on a further run, with no atom moved and the spins started along c. All the others leave it out. In our tests on six compounds, our DFT code and VASP differed by 0.01 eV per atom on average in the coupling's effect on the formation energy.", "The hull is built from a list of measured and predicted phases of these elements, in the same method. Most of those were relaxed by a learned potential and then loosely by DFT, which in a few left the potential's cell as it was.", "In our tests the cohesive energies of 22 transition metals missed by 0.4 eV per atom on average, and a compound carries its elements' errors in proportion.", "The states at the Fermi level are averaged over about 0.1 eV.", "A label such as Mn1 counts that element's sites, in the structure's order.", "The formation energy is relative to antiferromagnetic δ-Mn (lower in r²SCAN than its usual form), fcc Pt and fcc Au.", "Our list of phases has no other structure of this formula, so none was compared.", "r²SCAN can give a metal moments that are too large, or that the real one lacks, and can choose the wrong order.", "r²SCAN's large moments on Mn made several metals' volumes over 5% too large in our tests."], "structure": {"cell": {"a": 3.779, "b": 4.005, "c": 8.012}, "sites": [["Mn", "1a", 0, 0, 0], ["Mn", "2r", 0, 0.5, 0.2504], ["Pt", "1f", 0.5, 0.5, 0], ["Pt", "1h", 0.5, 0.5, 0.5], ["Pt", "2s", 0.5, 0, 0.2403], ["Au", "1c", 0, 0, 0.5]], "relaxed_in": "r²SCAN", "before_relaxation": {"source": "a calculated one from the Alexandria database", "space_group": "Pmmm", "cell": {"a": 3.715, "b": 4.083, "c": 8.175}, "sites": [["Mn", "1a", 0, 0, 0], ["Mn", "2r", 0, 0.5, 0.2537], ["Pt", "1f", 0.5, 0.5, 0], ["Pt", "1h", 0.5, 0.5, 0.5], ["Pt", "2s", 0.5, 0, 0.2405], ["Au", "1c", 0, 0, 0.5]]}}, "values": {"formation_energy_eV_per_atom": -0.596, "energy_above_hull_meV_per_atom": 10, "cohesive_energy_eV_per_atom": 5.07, "band_gap_eV": 0.0, "states_at_fermi_level_per_eV_per_atom": 0.23, "unenhanced_sommerfeld_coefficient_mJ_per_K2_per_mol_of_atoms": 0.55, "density_g_per_cm3": 15.64, "volume_Å3_per_atom": 15.16, "magnetic_order": "ferrimagnetic", "kind_of_order_is_decided_in_this_method": true, "net_moment_μB_per_formula_unit": 4.53, "formation_energy_with_spin_orbit_eV_per_atom": -0.578, "band_gap_with_spin_orbit_eV": 0.0, "states_at_fermi_level_with_spin_orbit_per_eV_per_atom": 0.25, "dimensions_of_bonding": 3, "is_polar": false, "nearest_neighbours_Å": {"Mn–Pt": 2.7, "Pt–Au": 2.75}, "neighbours": {"Mn1": "8 Pt (4 at 2.70 and 4 at 2.75 Å) and 4 Mn at 2.83 Å [cuboctahedron]", "Mn2": "8 Pt (6 at 2.75 and 2 at 2.76 Å), 2 Au at 2.83 Å and 2 Mn at 2.83 Å [cuboctahedron]", "Pt1": "8 Mn (4 at 2.75 and 4 at 2.76 Å) and 4 Pt at 2.78 Å [cuboctahedron]", "Pt2": "4 Mn at 2.75 Å, 4 Au at 2.75 Å and 4 Pt at 2.89 Å [cuboctahedron]", "Pt3": "6 Mn (2 at 2.70 and 4 at 2.75 Å), 4 Pt (2 at 2.78 and 2 at 2.89 Å) and 2 Au at 2.81 Å [cuboctahedron]", "Au": "8 Pt (4 at 2.75 and 4 at 2.81 Å) and 4 Mn at 2.83 Å [cuboctahedron]"}, "shortest_distances_of_other_pairs_Å": {"Au–Au": 3.78}, "lowest_mixture_of_other_formulas": [{"formula": "Mn3Pt5", "space_group": "Cmmm", "share_of_atoms": 0.5, "formation_energy_eV_per_atom": -0.642, "structure_is_by_analogy": true}, {"formula": "MnPt", "space_group": "P4/mmm", "share_of_atoms": 0.375, "formation_energy_eV_per_atom": -0.76, "structure_is_from": "the Materials Project"}, {"formula": "Au", "share_of_atoms": 0.125}], "energy_above_that_mixture_meV_per_atom": 10}, "run_times": {"relaxation_and_ground_state": ["The learned potential PET-OMat, first guess at the structure, which DFT may not use (8 atoms): 10 s on 4 vCPUs (Intel Xeon).", "Our DFT code, r²SCAN single point, 9 runs (8 atoms, spin-polarised): from 10 s (72 k-points) to 20 s (252 k-points, light settings) on 4 vCPUs (AMD EPYC), summing to 2.1 min.", "Our DFT code, r²SCAN single point, 16 runs (spin-polarised): from 9 s (16 atoms, 144 k-points, light settings) to 17 s (16 atoms, 147 k-points, light settings) on 16 vCPUs (AMD EPYC), summing to 3.3 min.", "Our DFT code, r²SCAN relaxation, 3 runs (8 atoms, spin-polarised): from 17 s (320 k-points, 5 steps) to 20 s (700 k-points, 5 steps) on 16 vCPUs, summing to 54 s.", "Our DFT code, r²SCAN single point with band energies (8 atoms, 648 k-points, bands at 318 k-points, spin-polarised): 29 s on 16 vCPUs (AMD EPYC).", "Our DFT code, r²SCAN single point with density of states (8 atoms, 160 k-points, 1,280-point k-mesh for the density of states, spin-polarised): 14 s on 16 vCPUs (AMD EPYC).", "Our DFT code, r²SCAN+SOC single point with density of states (8 atoms, 160 k-points, 1,280-point k-mesh for the density of states): 44 s on 16 vCPUs (Intel Xeon).", "Together these used 1.7 vCPU-hours."]}}